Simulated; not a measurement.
{"formula": "Y8Sc", "space_group": "I4/mmm", "property": "plasma frequency and Fermi velocity", "method": {"name": "r²SCAN", "program": "The DFT code and BoltzTraP2 26.3.1", "known_error": "In our tests on 28 metals, its plasma frequencies missed the measured ones by 13% in the median and were mostly too high, most of all in the magnets Fe and FeSn, at 1.7 and 2.6 times the measured."}, "notes": ["BoltzTraP2 interpolated the bands from 6019 irreducible k-points. The sums over the Fermi surface are at 300 K, without spin–orbit coupling, averaged over magnetic domains. The plasma frequency is Drude's, unscreened. All electrons are taken to have one mean free path λ, which isn't calculated. Correlations that make electrons heavier are left out.", "These are the figures of the magnetic order that is given, and can change much with that order."], "caution": "The crystal's structure or ground state is in some doubt; see the notes after the results.", "structure": {"cell": {"a": 10.783, "c": 5.071}, "sites": [["Y", "8h", 0.3381, 0.3381, 0], ["Y", "8i", 0.3329, 0, 0], ["Sc", "2a", 0, 0, 0]], "relaxed_in": "r²SCAN", "starting_structure": "a calculated one from the Alexandria database"}, "values": {"plasma_frequency_eV": 1.58, "rms_fermi_velocity_1e5_m_per_s": 1.72, "resistivity_times_mean_free_path_1e-16_ohm_m2": 37.2, "lowest_plasma_frequency_eV": 1.41, "highest_plasma_frequency_eV": 1.88, "resistivity_times_mean_free_path_along_best_axis_1e-16_ohm_m2": 25.9, "resistivity_times_mean_free_path_along_worst_axis_1e-16_ohm_m2": 47.6}, "ground_state": {"method": "r²SCAN", "program": "dft", "energy_above_hull_meV_per_atom": 76, "magnetic_order": "antiferromagnetic"}, "notes_on_the_results": {"notes": ["The plasma frequency is 1.41 eV in the ab plane and 1.88 along c, with a root mean square of 1.58. On their own k-mesh, these sums have 1.06 states per eV and atom at the Fermi level.", "The resistivity times λ is 47.6 × 10⁻¹⁶ Ω m² in the ab plane and 25.9 along c, with a harmonic mean of 37.2.", "The remaining notes are on the crystal's structure and ground state.", "DFT often gives a metal weak moments that the real one lacks, so this one's may not be real.", "In its magnetic order, a distortion shifts atoms by up to 0.03 Å, which is averaged out in the structure that is given."]}, "run_times": {"this_property": ["r²SCAN single point with band energies, 25 runs (18 atoms, 180 k-points, spin-polarised): from 53 s (bands at 44 k-points) to 3.5 min (bands at 500 k-points) on 16 vCPUs (AMD EPYC), summing to 66 min.", "BoltzTraP2, band interpolation and Boltzmann transport, 5 runs (18 atoms, 30 bands): from 5 s (44 irreducible k-points) to 24 s (1,998 irreducible k-points) on 4 vCPUs (AMD EPYC), summing to 49 s.", "BoltzTraP2, band interpolation and Boltzmann transport (18 atoms, 30 bands, 6,019 irreducible k-points): 1.7 min on 32 vCPUs (Intel Xeon).", "Together these used 18 vCPU-hours."]}}